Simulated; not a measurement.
{"material": "amorphous Ta₄₆Si₃₆Hf₁₈ oxide", "family": "amorphous high-κ oxides", "design": {"base": "Ta", "second": "Si", "second_percent": 36, "third": "Hf", "third_percent": 18, "fourth": null, "fourth_percent": 0, "nitrogen": 0}, "nominal_atomic_percent": {"Hf": 5.57, "O": 69.04, "Si": 11.15, "Ta": 14.24}, "method": "One cell of this glass, which learned potentials quenched from the melt and DFT then relaxed. One cell's values scatter about the glass's. Springs kept the hot anions from pairing. So fast a quench leaves more disorder than a real glass has, and the composition may really crystallise or unmix. VASP then calculated the cells in r²SCAN+rVV10 at one k-point, without spin. A cell counts as relaxed if no force is over 0.15 eV/Å. A learned potential proposes how the ions follow a strain or a field, and directions in which it slides are pinned. That can leave one cell's modulus a fifth too high. The moduli are Voigt's averages, an upper bound. Neighbours are counted within 1.32 times the cation's usual distance to its three nearest anions, and their means are over the cations. The mean bond length averages each kind of bond's median. The formation energy is from the elements' crystals and molecules, whose runs had their own cutoff and k-meshes, with no correction. The electrons' responses are plain r²SCAN's. The spectrum is of independent electrons on a finer mesh, with the empty bands raised by HSE06's shift. Tauc's line is fitted where α is 30,000 to 200,000 per cm, and no gap is given where it ends well below the cells' lowest transitions. The index is at 633 nm, from ε∞ in a finite field, with that spectrum's dispersion.", "check_against_measurements": {"summary": "Against measurements on dense films and bulk glasses of oxides and oxynitrides, this method's mean error, and its root-mean-square error in a change, were: density 1% low and 5% (45 cases); Young's modulus 18% low and 21% (29 cases); index 1% high and 3% (34 cases); dielectric constant κ 3% low and 37% (76 cases); Tauc gap 13% low and 23% (31 cases, and 1 with no value). Over amorphous materials of all sorts, they were 1% high and 2% for 50 bond lengths, and 1% high and 13% for 53 coordination numbers. No formation energy or thermal conductivity was compared.", "properties": {"density": {"bar": "met", "least_change_taken_as_resolved": "12%"}, "Young's modulus": {"bar": "missed, with an error in a change of 21% (23% among films), against a bar of 11% and 64% for predicting no change", "least_change_taken_as_resolved": "26%"}, "refractive index": {"bar": "missed, with an error in a change of 4.1% among films, against a bar of 3.5% and 19% for predicting no change", "least_change_taken_as_resolved": "7%"}, "dielectric constant κ": {"bar": "missed, with an error in a change of 37% (45% among films), against a bar of 15% and 90% for predicting no change", "least_change_taken_as_resolved": "57%"}, "Tauc gap": {"bar": "missed, with an error in a change of 23%, against a bar of 9% and 39% for predicting no change", "least_change_taken_as_resolved": "26%"}, "mean bond length": {"bar": "missed, with an error in a change of 2.7% among films, against a bar of 2% and 22% for predicting no change", "least_change_taken_as_resolved": "4%"}, "mean coordination number": {"bar": "missed, with an error in a change of 13% (15% among films), against a bar of 10% and 69% for predicting no change", "least_change_taken_as_resolved": "17%"}}}, "atoms_in_the_cell": {"Hf": 5, "O": 67, "Si": 11, "Ta": 14}, "density_g_per_cm3": 6.059, "youngs_modulus_gpa": 93.513, "mean_coordination": 5.033, "mean_bond_length_angstrom": 1.876, "formation_energy_ev_per_atom": -3.102, "static_dielectric_constant": 11.413, "refractive_index": 1.887, "tauc_gap_ev": 5.094, "bulk_modulus_gpa": 66.443, "shear_modulus_gpa": 36.949, "electronic_dielectric_constant": 3.452, "hse06_gap_between_levels_at_gamma_ev": 5.168, "failures": [], "structure_from_the_learned_potential": {"cubic_cell_side_angstrom": 10.978, "positions_angstrom": {"Hf": [[7.323, 8.879, 0.533], [9.934, 0.621, 0.225], [9.311, 9.709, 8.548], [10.241, 6.183, 4.157], [3.451, 0.439, 8.972]], "O": [[0.727, 10.874, 5.412], [6.818, 6.478, 6.634], [0.58, 10.556, 0.81], [8.153, 8.873, 2.329], [1.451, 7.196, 10.965], [5.0, 1.404, 7.672], [9.926, 1.763, 4.889], [5.342, 8.214, 1.127], [0.957, 2.316, 3.303], [8.758, 6.007, 2.805], [8.965, 9.71, 10.567], [4.869, 10.067, 9.181], [9.666, 0.898, 9.163], [9.518, 10.102, 4.33], [5.076, 8.281, 7.281], [2.156, 2.999, 6.902], [5.283, 2.7, 5.382], [0.277, 7.189, 2.631], [6.377, 8.006, 9.708], [3.905, 6.176, 1.148], [2.633, 0.161, 2.641], [7.3, 1.319, 6.245], [1.109, 4.809, 1.63], [9.63, 4.827, 10.504], [1.688, 4.12, 10.177], [5.466, 4.951, 9.934], [2.804, 10.654, 7.247], [9.169, 6.708, 5.662], [4.805, 1.793, 2.544], [3.694, 0.383, 0.197], [10.94, 2.587, 0.501], [0.285, 6.35, 8.85], [3.521, 2.557, 9.221], [2.389, 9.543, 10.034], [0.834, 7.003, 5.209], [3.03, 5.362, 5.898], [5.11, 0.003, 5.406], [7.402, 10.818, 8.539], [9.169, 0.309, 2.006], [10.727, 4.323, 4.583], [8.543, 8.117, 7.792], [1.426, 1.181, 9.118], [2.572, 2.678, 1.186], [7.17, 2.869, 8.53], [5.664, 2.301, 10.639], [3.314, 3.774, 3.859], [4.732, 7.193, 4.976], [9.515, 3.162, 2.65], [4.017, 7.456, 9.564], [0.193, 9.078, 8.693], [2.784, 8.497, 1.826], [9.505, 0.047, 6.845], [3.008, 1.561, 4.96], [7.333, 4.345, 1.453], [10.769, 3.733, 8.381], [8.395, 2.087, 0.175], [2.846, 9.006, 4.905], [6.539, 10.69, 0.826], [6.722, 8.843, 5.334], [6.058, 6.32, 2.915], [4.691, 4.136, 7.362], [7.136, 10.888, 3.687], [8.863, 5.52, 8.063], [2.899, 6.653, 3.433], [2.36, 7.646, 7.456], [7.211, 6.703, 0.636], [5.038, 9.304, 3.377]], "Si": [[8.389, 6.691, 7.048], [6.027, 10.006, 4.437], [5.69, 1.368, 6.181], [7.37, 5.87, 2.055], [5.09, 8.547, 8.853], [1.308, 3.527, 0.656], [8.525, 10.275, 3.057], [10.162, 5.156, 8.971], [5.878, 7.637, 6.037], [10.114, 0.219, 5.351], [10.539, 2.889, 3.881]], "Ta": [[2.58, 7.158, 5.599], [2.85, 2.129, 3.001], [5.208, 6.604, 10.838], [3.591, 3.565, 5.752], [9.001, 3.61, 0.892], [2.565, 10.745, 5.462], [5.312, 3.331, 8.894], [2.339, 10.115, 0.998], [5.306, 1.072, 0.921], [8.161, 1.347, 7.984], [1.526, 2.94, 8.672], [4.561, 7.523, 2.851], [1.753, 6.629, 1.752], [1.514, 7.889, 9.149]]}}, "structure_relaxed_by_dft": {"cubic_cell_side_angstrom": 10.962, "positions_angstrom": {"Hf": [[7.354, 8.798, 0.531], [9.925, 0.608, 0.218], [9.294, 9.714, 8.523], [10.2, 6.196, 4.163], [3.422, 0.43, 8.965]], "O": [[0.768, 10.869, 5.373], [6.782, 6.456, 6.644], [0.608, 10.583, 0.85], [8.173, 8.832, 2.332], [1.429, 7.232, 0.007], [5.006, 1.422, 7.643], [9.946, 1.779, 4.892], [5.341, 8.156, 1.147], [0.992, 2.345, 3.294], [8.717, 5.945, 2.809], [8.966, 9.69, 10.549], [4.859, 10.06, 9.166], [9.664, 0.899, 9.148], [9.518, 10.097, 4.327], [5.047, 8.264, 7.28], [2.157, 3.005, 6.897], [5.311, 2.723, 5.361], [0.224, 7.2, 2.624], [6.351, 7.971, 9.71], [3.842, 6.164, 1.161], [2.668, 0.159, 2.725], [7.309, 1.283, 6.209], [1.092, 4.807, 1.622], [9.62, 4.839, 10.506], [1.691, 4.135, 10.148], [5.42, 4.913, 9.941], [2.833, 10.682, 7.192], [9.118, 6.711, 5.665], [4.829, 1.79, 2.511], [3.734, 0.377, 0.241], [10.923, 2.584, 0.485], [0.289, 6.353, 8.848], [3.506, 2.541, 9.201], [2.391, 9.565, 10.043], [0.791, 7.042, 5.211], [2.964, 5.354, 5.883], [5.086, 0.02, 5.368], [7.398, 10.835, 8.531], [9.161, 0.302, 2.0], [10.725, 4.349, 4.569], [8.498, 8.116, 7.804], [1.406, 1.163, 9.12], [2.569, 2.668, 1.16], [7.169, 2.902, 8.467], [5.685, 2.216, 10.532], [3.367, 3.809, 3.82], [4.715, 7.162, 4.968], [9.52, 3.146, 2.646], [3.982, 7.45, 9.566], [0.193, 9.093, 8.678], [2.781, 8.489, 1.851], [9.528, 0.058, 6.835], [3.026, 1.628, 4.958], [7.29, 4.27, 1.461], [10.731, 3.729, 8.37], [8.373, 2.061, 0.188], [2.861, 8.987, 4.898], [6.541, 10.584, 0.828], [6.7, 8.83, 5.344], [6.011, 6.246, 2.912], [4.667, 4.156, 7.341], [7.126, 10.857, 3.669], [8.839, 5.526, 8.074], [2.848, 6.644, 3.449], [2.35, 7.661, 7.45], [7.185, 6.639, 0.638], [5.036, 9.27, 3.366]], "Si": [[8.35, 6.688, 7.061], [6.014, 9.984, 4.426], [5.699, 1.38, 6.155], [7.327, 5.794, 2.06], [5.067, 8.532, 8.854], [1.306, 3.53, 0.64], [8.524, 10.248, 3.05], [10.148, 5.158, 8.969], [5.851, 7.619, 6.039], [10.139, 0.231, 5.337], [10.556, 2.904, 3.875]], "Ta": [[2.546, 7.156, 5.589], [2.895, 2.167, 2.983], [5.171, 6.575, 10.84], [3.599, 3.57, 5.74], [8.993, 3.595, 0.894], [2.615, 10.755, 5.394], [5.303, 3.318, 8.863], [2.365, 10.127, 1.041], [5.381, 1.049, 0.908], [8.175, 1.373, 7.946], [1.512, 2.929, 8.659], [4.536, 7.482, 2.865], [1.715, 6.632, 1.762], [1.511, 7.9, 9.146]]}}, "run_times": ["melt and quench on the learned potential PET-MAD-S 1.6 (with VASP's single points, to correct its pressure), 6 runs (97 to 100 atoms): 4,128 to 7,981 s each on 4 vCPUs (AMD EPYC, Intel Xeon).", "r²SCAN+rVV10 relaxation in VASP, 6 runs (97 to 100 atoms): 592 to 3,566 s each on 16 vCPUs (AMD EPYC, Intel Xeon).", "r²SCAN response to a field in VASP, 4 runs (97 to 100 atoms): 2,108 to 3,222 s each on 16 vCPUs (AMD EPYC).", "r²SCAN response to a field in VASP (again, by damped steps, as the Born charges had missed their sum rule), 3 runs (97 to 100 atoms): 3,183 to 4,576 s each on 16 vCPUs (AMD EPYC).", "r²SCAN+rVV10 force constants in VASP, 4 runs (97 to 100 atoms): 455 to 626 s each on 16 vCPUs (AMD EPYC, Intel Xeon).", "r²SCAN+rVV10 elastic constants in VASP, 6 runs (97 to 100 atoms): 1,067 to 2,169 s each on 16 vCPUs (AMD EPYC, Intel Xeon).", "HSE06 levels in VASP, 4 runs (97 to 100 atoms): 170 to 312 s each on 16 vCPUs (AMD EPYC, Intel Xeon).", "r²SCAN optical spectrum in VASP, 4 runs (97 to 100 atoms): 656 to 1,224 s each on 16 vCPUs (AMD EPYC, Intel Xeon)."]}